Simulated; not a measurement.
{"formula": "VPd8Al2", "space_group": "C2/m", "property": "electric field gradients and quadrupole couplings", "method": {"name": "r²SCAN", "program": "our DFT code", "known_error": "In our tests on 74 crystals, none a known magnet or with a U, 83 quadrupole couplings lay typically 10% from the measured ones, but small ones can be far off, and in four salts with nearly degenerate d orbitals Fe's Mössbauer splittings were mostly 1.6 to 3 times too large."}, "notes": ["The gradients are for atoms at rest. Vzz is the tensor's principal value of largest size. A coupling is the size of eQVzz/h, for the isotope's tabulated quadrupole moment Q (Stone, IAEA, INDC(NDS)-0833, 2021). A site's number counts its element's sites in the structure's order.", "The gradients are those of the magnetic state, whose order, uneven filling of the orbitals or slight distortion can give a site a gradient or an asymmetry that the structure's symmetry forbids. Where it makes a site's atoms differ, the largest is given. An NQR line leaves out the hyperfine field of that order, which would split it.", "The remaining notes are on the crystal's structure and ground state.", "r²SCAN can give a metal moments that are too large, or that the real one lacks, and can choose the wrong order."], "caution": "Some of these results are doubtful; see the notes after them.", "structure": {"cell": {"a": 13.566, "b": 4.038, "c": 6.227, "beta": 109.87}, "sites": [["V", "2a", 0, 0, 0], ["Pd", "4i", 0.1059, 0, 0.4621], ["Pd", "4i", 0.1769, 0, 0.9288], ["Pd", "4i", 0.3487, 0, 0.7903], ["Pd", "4i", 0.4598, 0, 0.2676], ["Al", "4i", 0.2836, 0, 0.3446]], "relaxed_in": "r²SCAN", "starting_structure": "a calculated one from the Alexandria database"}, "values": {"sites": {"V": {"Vzz_1e21_V_per_m2": -1.11, "asymmetry": 0.68, "isotope": "51V", "quadrupole_coupling_size_MHz": 1.4, "highest_NQR_line_MHz": 0.285}, "Pd1": {"Vzz_1e21_V_per_m2": 3.99, "asymmetry": 0.11, "isotope": "105Pd", "quadrupole_coupling_size_MHz": 63.6, "highest_NQR_line_MHz": 19.0}, "Pd2": {"Vzz_1e21_V_per_m2": 3.24, "asymmetry": 0.95, "isotope": "105Pd", "quadrupole_coupling_size_MHz": 51.7, "highest_NQR_line_MHz": 13.8}, "Pd3": {"Vzz_1e21_V_per_m2": -5.86, "asymmetry": 0.84, "isotope": "105Pd", "quadrupole_coupling_size_MHz": 93.6, "highest_NQR_line_MHz": 25.4}, "Pd4": {"Vzz_1e21_V_per_m2": -3.4, "asymmetry": 0.97, "isotope": "105Pd", "quadrupole_coupling_size_MHz": 54.3, "highest_NQR_line_MHz": 14.4}, "Al": {"Vzz_1e21_V_per_m2": -1.05, "asymmetry": 0.71, "Vzz_axis": "at 20° to its shortest bond (to Pd)", "isotope": "27Al", "quadrupole_coupling_size_MHz": 3.71, "highest_NQR_line_MHz": 1.03}}}, "ground_state": {"method": "r²SCAN", "program": "our DFT code", "energy_above_hull_meV_per_atom": 40, "magnetic_order": "antiferromagnetic"}, "notes_on_the_results": {"notes": ["By Löwdin's projections, Al's p orbital along the axis of Vzz holds 0.78 electrons, and the two across it 0.70 each on average. These counts move charge from anions to cations, so they compare only between sites with like neighbours, and to about 0.03 electron. In our tests an imbalance of under 0.2 electron followed the gradient poorly.", "The gradient at Pd1, Pd2, Pd3 and Pd4 is what is left of large parts that cancel. In our repeats of gradients over 0.3 × 10²¹ V/m² that passed our other checks, our DFT code's and VASP's sizes differed by over a quarter at 3 of 36 sites of Pd and 12 of 55 of Pt.", "At V, Pd1, Pd2, Pd3 and Pd4, a coarser mesh of k-points may change the gradient by up to a quarter, or by 0.04 × 10²¹ V/m² where it is small.", "Where the asymmetry is near 1, Vzz's sign and axis say little."]}, "run_times": {"this_property": ["Our DFT code, r²SCAN single point with electric field gradients, 2 runs (22 atoms, spin-polarised): 5.5 min (294 k-points) and 33 min (648 k-points) on 16 vCPUs (AMD EPYC).", "Our DFT code, r²SCAN single point (22 atoms, 294 k-points, spin-polarised): 13 min on 16 vCPUs (Intel Xeon).", "Together these used 14 vCPU-hours."]}}